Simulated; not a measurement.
{"defect": "a dangling bond on O, backed by one Si", "passivant": "OH", "place": "3.3 Å into the amorphous SiO₂ from interface 1, the Si face, (0001), of 4H-SiC under SiO₂", "stack": "SiO₂ on the polar faces of 4H-SiC", "series": ["one dangling bond's passivants (at H191, a dangling bond on O, backed by one Si) in a stack of SiO₂ on the polar faces of 4H-SiC, by the passivant", "OH on the dangling bonds in a stack of SiO₂ on the polar faces of 4H-SiC"], "model": "The clean cell has 282 atoms and is 11.1 × 11.1 Å in the plane. It repeats 15 Å of 4H-SiC and 11 Å of amorphous SiO₂, with no vacuum. In the plane the 4H-SiC has r²SCAN's lattice constant (a = 3.078 Å). The film is one small, fully bonded network of about 2.2 g/cm³, which stands in for the glass. Interface 1 has 11 Si–O bonds to the film, with one C adatom on three Si. Interface 2 has eight C–Si and three C–O bonds to the film. The cell is one of 48 networks that were annealed by switching bonds under a model of springs, with eight H atoms on chosen sorts of site. The learned potential PET-MAD relaxed the lowest, and r²SCAN chose among eight for a low energy, a clean gap, a small field in the channel and a usual density. The cell was aged until 47 anneals and pushes with PET-MAD proposed nothing that r²SCAN put 0.01 eV lower. r²SCAN then relaxed its atoms and its period. A real interface has many local structures, and this is only one.", "method": "Plane-wave PAW DFT in our DFT code, with waves that fade out about a cutoff of 510 eV and end at 561, the one k-point (¼, ¼, ¼) and 0.01 eV of Gaussian smearing. The meta-GGA r²SCAN and the screened hybrid HSE06 each relaxed all the atoms, at a fixed lattice. The learned potential PET-MAD, which knows no charge, relaxed 11 starts of the bare defect and 48 with the passivant, and proposed their forms. Rough neutral single points, and then the relaxed states' orbitals, suggested which charges could be stable with the Fermi level between about -1.6 and 4.7 eV on HSE06's scale below. No charge past ±4 was tried, nor past ±2 in a cell that differs from the clean one only by an O atom or an added H. r²SCAN relaxed the likeliest forms, and any that were built by rule, with the charge +1, 0 or −1 when bare and +1 or 0 with the passivant. In each charge that the passivated one held, it also relaxed any new form among the lowest two that another learned potential found from those forms and 32 or more distortions. For the passivated defect that search had two rounds, whose starts and forms are counted together, repeats included. The second had more and other distortions, and handed up to twice as many forms to r²SCAN. HSE06 relaxed the lowest of them, and further starts. Each charge's lowest state was then solved again with a free spin and a search for lower electronic states. A charge counts only if it stays at the defect, and its periodic images are removed by this study's own solution of Komsa and Pasquarello's model for layered dielectrics. The single points are only of the charges that HSE06 holds. So small a cell can't show a shallow level. A layer's band edges are calculated apart, in the same functional on a k-mesh, and lined up by the potential at its inner atoms. They are the bulk material's, and lack a thin layer's confinement, though a monolayer's are those of the lone sheet. A crystal's have r²SCAN's shift from spin–orbit coupling, which nothing else has, and a glass's lie in the tails of its bands. No energy has vibrations or temperature.", "known_errors": "Against 10 measured activation energies of H₂'s reaction with dangling bonds and of the H's loss, with zero-point terms, HSE06 was 0.35 eV off on average (16% of their size). That missed our marks, but beat predicting no change between like cases. The others' mean misses were: HISS 0.36 eV (17%), r²SCAN 0.39 eV (18%). At the Si and Ge of a channel, its barriers counted from H₂ in the gas were on average 0.33 eV too low (21%), and its energies to free an H atom 0.48 eV too high (18%). Some of the measured barriers count from H₂ dissolved in the oxide, which could move that first error by 0.1 eV (6%) either way. Those are all in Si, SiGe, SiC or SiO₂, and no other material's, passivant's or step's energy was checked. r²SCAN's anharmonic X–H stretches were on average 2.6% from 12 measured ones, some of them on free surfaces. That failed our check, as it did no better between like cases than predicting no change. Against 10 measured levels of dangling bonds at Si and SiC under SiO₂, HSE06 was 0.58 eV off on average (28% of the gap). That failed our check, as it did no better between like cases than predicting no change. On Si its +1/0 levels were on average 0.31 eV too low (28%), and its 0/−1 levels 0.13 eV too high (12%). On SiC those of a C adatom over a second-layer C, which may not be the measured centre, were 2.01 eV too high (62%). On the hollow site, which was tried afterwards, its +1/0 level was 0.43 eV too low (13%), and its 0/−1 level 0.92 eV too high (28%). Against 46 measured levels of main-group defects in bulk crystals, placed in the middle of such stacks' channels, HSE06 gave a value for 43, and was 0.13 eV off on average (7% of the gap). That missed our marks, but beat predicting no change between like cases. Against 24 measured levels of transition metals placed likewise, HSE06 was 0.18 eV off on average (13% of the gap). That passed our check. Against 9 measured levels in insulators, which are less surely assigned, HSE06 gave a value for 7, and was 0.54 eV off on average (8% of the insulator's calculated gap), mostly too low. That missed our marks, but beat predicting no change between like cases. Against 36 measured valence offsets at insulators, HSE06 was 0.73 eV off on average (36% of their size), mostly too low. That missed our marks, but beat predicting no change between like cases. HSE06's isotropic hyperfine couplings were a median of 22% from 9 measured ones. That missed our marks, but beat predicting no change between like cases. This stack's HSE06 barrier for holes from 4H-SiC into amorphous SiO₂, at its (0001) face, is 0.64 eV (23%) under the median of 4 laboratories' measurements, which span 1.1 eV. This stack's HSE06 barrier for electrons from the valence edge of 4H-SiC into amorphous SiO₂, at its (0001) face, is 0.72 eV (12%) under one laboratory's measurement. A 4×4 k-mesh moved r²SCAN's formation energies of seven defects by up to 0.03 eV (about 1%) in a stack on Si that is 12 Å wide, and a Si vacancy's by 0.18 eV (about 5%) in one of 11 Å. The search for forms had one round unless the method says two, and it can miss a lower one, above all in a glass. After one round, a harder search put some charge over 0.1 eV lower in r²SCAN in 18 of 70 random defects, by 0.55 eV on average (19% of those formation energies) and up to 1.3. After two, a third round did so in 8 of 50 others, by 0.47 eV on average (23% of those formation energies) and up to 1.0. A state with fewer than two unpaired electrons had our DFT code's light search for lower electronic states, and its standard one lowered none of 180 such states. In 139 defects, VASP's r²SCAN levels on the same structures differed by 0.02 eV on average (0.8% of the first layer's HSE06 gap). In 73 cases drawn at random, a wider search from another seed found a passivated form over 0.1 eV lower in r²SCAN for 21, by up to 3.44 eV (74% of its binding energy). In 69 cases, VASP's r²SCAN binding energy on the same structures differed by 0.03 eV on average (0.5%).", "notes": ["The stack was built round an H atom at this site, so a larger passivant may have less room than one that was there as the insulator grew.", "In each charge the search preferred forms in which the passivant stays as a cap on that atom. One with other bonds can be lower.", "Bare: The defect may have further levels in its own layer's wider gap, since a charge whose orbital lies in the bands of 4H-SiC can't be kept on it here.", "With the passivant: None of the other charges that were tried gave HSE06 a deep level in that range. This cell can't show a shallow level.", "With the passivant: The defect may have further levels in its own layer's wider gap, since a charge whose orbital lies in the bands of 4H-SiC can't be kept on it here."], "conventions": "Edges, levels and orbitals count from each functional's own valence edge of 4H-SiC, where that layer comes nearest to the bare defect. A built-in field makes that edge vary with depth, which moves any energy that changes the charge. A binding energy is what it takes to remove the passivant, and a reaction energy is negative where passivation gives energy off. An energy at an edge or at mid-gap has the Fermi level there in 4H-SiC, and each defect in its lowest held charge. Atoms keep their numbers in the clean stack, added ones follow those, and z runs across the layers. Each near atom is at its periodic image nearest the defect, so a bond may cross the cell's edge. An IAO charge is an atom's charge in our DFT code's intrinsic atomic orbitals.", "band_edges_eV": {"HSE06": {"4H-SiC": {"valence": 0.0, "conduction": 3.13}, "amorphous SiO₂": {"valence": -2.31, "conduction": 5.17}}, "HISS": {"4H-SiC": {"valence": 0.0, "conduction": 3.67}, "amorphous SiO₂": {"valence": -2.66, "conduction": 5.88}}, "TASK": {"4H-SiC": {"valence": 0.0, "conduction": 2.96}, "amorphous SiO₂": {"valence": -2.13, "conduction": 6.36}}, "r²SCAN": {"4H-SiC": {"valence": 0.0, "conduction": 2.6}, "amorphous SiO₂": {"valence": -1.88, "conduction": 4.48}}, "G₀W₀ from HSE06, in the bulk crystal, on HSE06's scale, with no like correction to the defect's levels": {"known_error": "G₀W₀'s edges aren't shown to be better than the hybrids'. It has no vertex terms or vibrations, its gap of Si is 1.41 eV, or 26% over the 1.12 measured at room temperature, and a start from r²SCAN made seven crystals' gaps 6 to 15% narrower.", "4H-SiC": {"valence": -0.68, "conduction": 3.01}}}, "binding_energy_eV": {"against a free OH radical": {"with both in charge 0": {"HSE06": 2.08, "HISS": 1.98, "r²SCAN": 2.17}, "at the valence edge": {"HSE06": 2.08, "HISS": 1.98, "r²SCAN": 2.17}, "at mid-gap": {"HSE06": 1.6, "HISS": 1.67, "r²SCAN": 1.46}, "at the conduction edge": {"HSE06": 0.04, "HISS": -0.16, "r²SCAN": 0.16}}}, "reaction_energy_at_mid-gap_eV": {"exchanging atoms with O₂ molecules and H₂ molecules": {"HSE06": -1.21, "HISS": -1.44, "r²SCAN": -1.01}, "from H₂O, giving off 1/2 H₂": {"HSE06": 1.4, "HISS": 1.31, "r²SCAN": 1.48}}, "effect on the gap of 4H-SiC": {"bare, it has a deep level in the gap; with the passivant, it is neutral across the gap": ["HSE06", "HISS", "r²SCAN"]}, "lowest_held_charges_as_the_Fermi_level_rises_through_that_gap": {"bare": {"HSE06": ["0", "−1"], "HISS": ["0", "−1"], "TASK": ["0", "−1"], "r²SCAN": ["0", "−1"]}, "passivated": {"HSE06": ["0"], "HISS": ["0"], "r²SCAN": ["0"]}}, "charge_transition_levels_eV": {"bare": {"0/−1": {"HSE06": 1.09, "HISS": 1.53, "TASK": 0.44, "r²SCAN": 0.59}}, "passivated": "No deep level was found."}, "agreement_of_the_functionals": {"spread_of_the_binding_energy_at_mid-gap": "0.21 eV, or 13% of HSE06's binding energy", "all_give_the_reaction_with_the_elements_one_sign": true, "all_give_one_effect_on_the_gap": true}, "bare_at_mid-gap_in_HSE06": [{"charge": "−1", "net_spin_moment_mu_B": 0, "atoms": [{"atom": "O190", "bonds_angstrom": {"Si200": 1.528}, "iao_charge": -1.03, "iao_charge_in_the_clean_stack": -0.85}], "largest_move_of_a_host_atom_angstrom": {"within 5 Å": 0.26, "beyond": 0.11}, "localised_orbitals": [{"eV": -0.56, "spin": "both", "filling": 1.0, "share_on_the_near_atoms": 0.44, "largest_shares": {"O190": 0.32}}, {"eV": 1.03, "spin": "both", "filling": 1.0, "share_on_the_near_atoms": 0.99, "largest_shares": {"O190": 0.82}}, {"eV": 1.03, "spin": "both", "filling": 1.0, "share_on_the_near_atoms": 0.98, "largest_shares": {"O190": 0.83}}], "included_correction_for_periodic_images_eV": 0.18}], "passivated_in_HSE06": [{"charge": "0", "net_spin_moment_mu_B": 0, "atoms": [{"atom": "O283", "bonds_angstrom": {"H284": 0.973, "O190": 1.435}, "bond_angles_degrees": [102.4], "iao_charge": -0.4}, {"atom": "H284", "bonds_angstrom": {"O283": 0.973}, "iao_charge": 0.39}, {"atom": "O190", "bonds_angstrom": {"O283": 1.435, "Si200": 1.635}, "bond_angles_degrees": [100.1], "iao_charge": -0.49, "iao_charge_in_the_clean_stack": -0.85}], "new_bonds_angstrom": {"O190–O283": 1.44, "O283–H284": 0.97}, "largest_move_of_a_host_atom_angstrom": {"within 5 Å": 0.3, "beyond": 0.04}, "localised_orbitals": [{"eV": -1.51, "spin": "both", "filling": 1.0, "share_on_the_near_atoms": 0.67, "largest_shares": {"O283": 0.37, "O190": 0.18}}], "included_correction_for_periodic_images_eV": 0.0, "near_atoms_angstrom": {"O283": [0.04, -0.42, 0.29], "H284": [-0.19, -0.58, -0.64], "O190": [0.16, 1.0, 0.35], "Si200": [-1.36, 1.4, 0.82], "O278": [-2.43, 0.92, -0.28], "O234": [-0.75, -1.45, -2.07], "O279": [1.64, 0.82, -2.0], "O227": [-1.78, 0.69, 2.2], "O267": [2.89, -0.42, 0.2], "Si219": [2.72, -0.27, -1.4], "O229": [-0.74, -3.01, 0.04], "O221": [1.73, -1.91, 2.07], "O244": [-1.25, 3.01, 0.91], "Si194": [-1.01, -2.98, -1.53], "O225": [2.29, -1.7, -2.09], "Si217": [3.12, -1.59, 1.31], "O265": [-0.22, -0.9, 3.67], "O269": [1.72, 2.21, 2.58], "Si202": [0.62, -2.2, 3.19], "Si180": [-0.75, -1.16, -3.71], "H182": [-1.19, 3.61, -1.42]}}], "hydrogen's_vibrations_in_r²SCAN": {"charge": "0", "stretches_with_only_that_bond's_atoms_moving_per_cm": [{"bond": "O283–H284", "length_angstrom": 0.978, "with_H": {"harmonic": 3512, "anharmonic_fundamental": 3281}, "with_D": {"harmonic": 2557, "anharmonic_fundamental": 2434}}]}, "higher_forms_with_the_passivant": {"charge 0": {"r²SCAN": [{"eV_higher": 0.12, "net_spin_moment_mu_B": 0, "new_bonds_angstrom": {"O190–O283": 1.47, "O283–H284": 0.97}}, {"eV_higher": 0.17, "net_spin_moment_mu_B": 0, "new_bonds_angstrom": {"O190–O283": 1.46, "O283–H284": 0.98}}]}}, "charges_tried_and_not_held_with_the_passivant": {"HSE06": {"+1": "a hole lay in the stack's own filled states, wholly or in part"}, "r²SCAN": {"+1": "a hole lay in the stack's own filled states, wholly or in part"}}, "run_times": ["r²SCAN relaxation in our DFT code, 7 runs (281 to 282 atoms): 45 to 299 s each on 16 vCPUs (AMD EPYC).", "search of the defect's forms with the learned potential PET-MAD, 3 runs (281 to 283 atoms): 231 to 660 s each on 16 vCPUs (AMD EPYC, Intel Xeon).", "r²SCAN single point with a search for lower states in our DFT code, 3 runs (281 to 282 atoms): 97 to 205 s each on 16 vCPUs (AMD EPYC).", "r²SCAN rough single points on the proposed forms in our DFT code, 5 runs (281 to 283 atoms): 52 to 124 s each on 16 vCPUs (AMD EPYC, AMD EPYC 9755, Intel Xeon 6975P-C).", "HSE06 relaxation in our DFT code, 2 runs (281 to 282 atoms): 221 to 667 s each on 16 vCPUs (AMD EPYC).", "HSE06 single point with a search for lower states in our DFT code, 3 runs (281 to 282 atoms): 29 to 55 s each on one H200.", "HSE06 relaxation in our DFT code, 2 runs (281 atoms): 16 to 19 s each on one H200.", "HISS single point with a search for lower states in our DFT code, 3 runs (281 to 282 atoms): 53 to 82 s each on one H200.", "TASK single point with a search for lower states in our DFT code, 3 runs (281 to 282 atoms): 84 to 277 s each on 16 vCPUs (AMD EPYC).", "r²SCAN relaxation in our DFT code, 6 runs (283 atoms): 10 to 17 s each on one H100.", "relaxations with a learned potential, and not DFT, 2 runs (283 atoms): 6 to 7 s each on one shared H100.", "r²SCAN single point with a search for lower states in our DFT code (283 atoms): 11 s on one H100.", "HSE06 relaxation in our DFT code, 2 runs (283 atoms): 15 to 38 s each on one H100.", "HSE06 single point with a search for lower states in our DFT code (283 atoms): 30 s on one H100.", "HISS single point with a search for lower states in our DFT code (283 atoms): 45 s on one H100.", "r²SCAN displacements of hydrogen in our DFT code (283 atoms): 315 s on 16 vCPUs (AMD EPYC 9755)."]}